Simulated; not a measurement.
{"formula": "Mg4Pd3Ga", "space_group": "P4/mmm", "property": "Bader charges", "method": {"name": "r²SCAN, with Bader's analysis of the density", "program": "our DFT code", "known_error": "In our tests on over 100 crystals, our DFT code's and VASP's mean charges of an element differed by 0.01 e in the median, and by about 0.3 e at most, in perchlorates, where our DFT code's match a calculation with all the electrons."}, "notes": ["Sites are numbered by element in the order of the structure's list, and are given only where an element's atoms differ by 0.05 e or more.", "A Bader charge is not an oxidation state: in a salt it's usually smaller, and in an alloy it also counts how the atoms share the space.", "Our own script averages the atoms' charges, and gives any maximum of the density on a bond between two like atoms of a non-metal or metalloid to those atoms.", "Electrons between the atoms, as in an electride, count as an atom's unless the density has a maximum there."], "structure": {"cell": {"a": 3.195, "c": 12.773}, "sites": [["Mg", "2g", 0, 0, 0.1212], ["Mg", "2g", 0, 0, 0.3621], ["Pd", "1c", 0.5, 0.5, 0], ["Pd", "2h", 0.5, 0.5, 0.2443], ["Ga", "1d", 0.5, 0.5, 0.5]], "relaxed_in": "r²SCAN", "starting_structure": "a calculated one from the Alexandria database"}, "values": {"mean_charges_e": {"Mg": 1.58, "Pd": -1.69, "Ga": -1.25}, "charges_of_unlike_sites_e": {"Pd1": -1.61, "Pd2": -1.73}, "mean_basin_volumes_Å3": {"Mg": 5.7, "Pd": 26.8, "Ga": 27.3}}, "ground_state": {"method": "r²SCAN", "program": "our DFT code", "energy_above_hull_meV_per_atom": 44, "magnetic_order": "none"}, "run_times": {"this_property": ["Our DFT code, r²SCAN single point with Bader charges (8 atoms, 676 k-points): 18 s on 4 vCPUs (AMD EPYC)."]}}